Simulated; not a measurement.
{"formula": "Ag2AlSbS4", "space_group": "P1", "property": "dielectric response", "method": {"name": "r²SCAN perturbation theory, at 0 K", "program": "dft", "known_error": "In our tests against measurements, in r²SCAN, electronic permittivities over 5, in transition metals' compounds, were typically 16% too high (12 crystals), and static ones under 20 in those compounds were 13% off (10, mostly measured at room temperature)."}, "notes": ["In our tests on crystals that have gaps under 1.5 eV and no Pb or Bi, the electronic permittivity was up to 40% off.", "The indices and the reflectance, at normal incidence, hold well below the gap and above the vibrations, and the polarisability is by Clausius and Mossotti's relation. A single permittivity is a mean over directions, and the single index and the reflectance follow from the mean electronic permittivity. The principal indices are listed lowest first, and the birefringence is their spread.", "Tensors have x along a and y in the plane of a and b, and a Born tensor is that of the atom at its site's listed position, with a row for each direction of the field. An element's sites are numbered in the structure's order.", "The listed frequencies are harmonic, at Γ and transverse, with each degenerate set given once. Stability away from Γ wasn't calculated.", "The static permittivity is for a cell that keeps its shape, so it leaves out any part from a piezoelectric strain.", "The values leave out spin–orbit coupling.", "The remaining notes are on the crystal's structure and ground state.", "r²SCAN puts Cu's and Ag's filled d levels too high, so such a compound's gap is typically 0.6 to 1.1 eV too narrow, and can close."], "caution": "Some of these results are doubtful; see the notes after them.", "values": {"static_permittivity": 15.0, "electronic_permittivity": 7.44, "ionic_permittivity": 7.55, "refractive_index": 2.73, "principal_refractive_indices": [2.579, 2.611, 2.977], "birefringence": 0.398, "reflectance_below_the_gap": 0.215, "electronic_polarisability_Å3_per_formula_unit": 29.8, "static_permittivity_tensor": [[10.6, -1.4, -1.1], [-1.4, 17.1, 6.6], [-1.1, 6.6, 17.3]], "electronic_permittivity_tensor": [[6.76, -0.17, -0.05], [-0.17, 7.74, 1.07], [-0.05, 1.07, 7.84]], "born_charges_e": [{"site": "Ag1", "mean": 1.08, "tensor": [[1.07, -0.19, -0.05], [-0.06, 1.18, -0.03], [-0.06, 0.09, 0.99]]}, {"site": "Ag2", "mean": 0.99, "tensor": [[0.86, 0.04, -0.33], [0.01, 1.24, 0.03], [-0.13, 0.03, 0.87]]}, {"site": "Al", "mean": 2.85, "tensor": [[2.44, 0.53, -0.05], [-0.86, 2.61, 0.31], [-0.37, 0.16, 3.51]]}, {"site": "Sb", "mean": 3.81, "tensor": [[2.92, -0.22, -0.08], [-0.02, 4.18, 1.56], [0.07, 1.51, 4.34]]}, {"site": "S1", "mean": -2.08, "tensor": [[-2.34, -0.19, -0.75], [0.02, -1.64, -0.14], [-1.04, -0.28, -2.27]]}, {"site": "S2", "mean": -1.86, "tensor": [[-1.68, -0.29, 0.12], [-0.03, -1.75, 0.91], [0.3, 0.81, -2.16]]}, {"site": "S3", "mean": -2.28, "tensor": [[-1.7, 0.08, 0.76], [0.48, -2.57, -1.03], [0.82, -0.84, -2.58]]}, {"site": "S4", "mean": -2.5, "tensor": [[-1.56, 0.24, 0.38], [0.46, -3.24, -1.6], [0.41, -1.48, -2.69]]}], "infrared_active_frequencies_cm-1": [38, 41, 55, 63, 78, 83, 129, 149, 156, 192, 198, 208, 214, 241, 265, 274, 287, 329, 367, 420, 461], "permittivity_that_each_adds": [0.43, 0.13, 0.1, 0.06, 0.18, 0.11, 2.33, 1.46, 0.44, 0.13, 0.01, 0.14, 0.18, 0.16, 0.25, 0.29, 0.13, 0.13, 0.29, 0.22, 0.35], "other_optical_frequencies_cm-1": [], "highest_polar_longitudinal_frequency_cm-1": 494}, "structure": {"cell": {"a": 5.236, "b": 6.054, "c": 6.689, "alpha": 107.03, "beta": 114.08, "gamma": 91.05}, "sites": [["Ag", "1a", 0, 0, 0], ["Ag", "1a", 0.1955, 0.7366, 0.4715], ["Al", "1a", 0.7228, 0.2646, 0.52], ["Sb", "1a", 0.5446, 0.5144, 1.0092], ["S", "1a", 0.0645, 0.5931, 0.7588], ["S", "1a", 0.3604, 0.3904, 0.2597], ["S", "1a", 0.5554, 1.1181, 0.7234], ["S", "1a", 0.8178, 0.9659, 0.2942]], "relaxed_in": "r²SCAN", "starting_structure": "a calculated one from the Alexandria database"}, "ground_state": {"method": "r²SCAN", "program": "dft", "energy_above_hull_meV_per_atom": 92, "magnetic_order": "none"}, "notes_on_the_results": {"notes": ["The k-mesh may be coarse for the vibrations. It wasn't refined further, since a small error in their forces would change the static permittivity by under 4%.", "Of the 7.55 that the ions add to the mean permittivity, 2.33 comes from the vibration at 129 cm⁻¹ (kinetic energy 51% S, 28% Sb and 15% Al) and 1.46 from that at 149 cm⁻¹ (52% S, 26% Sb and 14% Ag). The lowest vibration that adds 0.1 or more is at 38 cm⁻¹ (86% Ag), and adds 0.43. The polar vibrations' mean frequency, weighted by what each adds and taken over inverse squares, is 102 cm⁻¹.", "The lowest optical vibration's kinetic energy is 86% Ag, and the highest one's 58% Al and 41% S.", "The remaining notes are on the crystal's structure and ground state.", "The crystal's relaxation moved far from the starting structure."]}, "run_times": {"this_property": ["r²SCAN DFPT Γ-point phonons, permittivity and Born charges with their ground state (8 atoms, 96 k-points, further k-points of its own for the field's response): 95 s on 16 vCPUs (Intel Xeon)."]}}